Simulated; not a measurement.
{"formula": "C6H18Cl4MnN2", "space_group": "P2_1/c", "property": "lattice thermal conductivity", "of": {"temperature_K": 300}, "method": {"name": "the phonons' Boltzmann equation by relaxation times, with three-phonon and isotope scattering but none by spins, and wave-like tunnelling between branches, on forces from r²SCAN+rVV10", "program": "The DFT code and phono3py 4.13, with our own scripts for the force constants", "known_error": "In our tests near 300 K, some in PBEsol, crystals that were too anharmonic for this method or had imaginary modes came out at 0.3 to 4 times the measured value."}, "notes": ["The forces are those of the antiferromagnetic state that was calculated, at 0 K. Heat that the spins carry is left out, and so is their scattering of phonons. That scattering would lower the lattice's part, above all where the spins are disordered. In our test at 300 K, MnF₂, MnO and MnTe, and NiO and Fe₂O₃ with a U, came out at 0.7 to 1.4 times their measured conductivities, but Cr₂O₃ at 3.4 times.", "Hydrogen's zero-point motion is large, and its effect on the force constants is left out. An element's sites are numbered in the order in which the structure lists them.", "The remaining notes are on the crystal's structure and ground state.", "Without a U, the gap in r²SCAN+rVV10 of a compound with moments on an open d shell can be several times too narrow.", "r²SCAN+rVV10 can choose the wrong magnetic order, or give one to a crystal that really has none."], "caution": "Some of these results are doubtful; see the notes after them.", "values": {"conductivity_W_per_m_K": null}, "structure": {"cell": {"a": 13.381, "b": 7.234, "c": 7.036, "beta": 92.97}, "sites": [["N", "4e", 0.1715, 0.0171, 0.4938], ["H", "4e", 0.1134, 0.5515, 0.0542], ["H", "4e", 0.1614, 0.0088, 0.3478], ["H", "4e", 0.1679, 0.156, 0.528], ["H", "4e", 0.267, 0.7102, 0.0196], ["H", "4e", 0.2736, 0.5553, 0.2146], ["H", "4e", 0.3475, 0.028, 0.3184], ["H", "4e", 0.3532, 0.1828, 0.5115], ["H", "4e", 0.4566, 0.695, 0.0096], ["H", "4e", 0.4638, 0.5367, 0.1991], ["Mn", "2a", 0, 0, 0], ["C", "4e", 0.2693, 0.5644, 0.0596], ["C", "4e", 0.3557, 0.0359, 0.4739], ["C", "4e", 0.4556, 0.5469, 0.0434], ["Cl", "4e", 0.0192, 0.7287, 0.2308], ["Cl", "4e", 0.1842, 0.0447, 0.0311]], "relaxed_in": "r²SCAN+rVV10", "starting_structure": "a measured one from the Crystallography Open Database"}, "ground_state": {"method": "r²SCAN+rVV10", "program": "dft", "energy_above_hull_meV_per_atom": 47, "magnetic_order": "antiferromagnetic"}, "notes_on_the_results": {"notes": ["The conductivity isn't settled, since the fitted force constants give imaginary phonons, among them one of 47i cm⁻¹ at Γ, with 61% of its kinetic energy on H (11% on H7 and 11% on H9) and 36% on C (14% on C2 and 12% on C3), so the crystal is probably unstable at 0 K in this method.", "With the imaginary modes simply left out, phono3py gives 3.9 W/(m K) at 300 K, as a mean over directions, with principal values from 1.1 to 5.7. That is by relaxation times and tunnelling, and without four-phonon scattering. It may be far off, and counts as no value. In our test in DFT, five real crystals with modes of up to 110i cm⁻¹ came out at 0.3 to 1.9 times their measured conductivities.", "Its harmonic spectrum, by frozen waves, leaves it unsettled whether any mode is imaginary. The lowest came out at 48i cm⁻¹ at Γ."]}, "run_times": {"this_property": ["Drawing of randomly displaced supercells: 15 s on 4 vCPUs (AMD EPYC).", "r²SCAN+rVV10 single point, 74 runs (spin-polarised): from 17 s (186 atoms, 2 k-points) to 99 s (310 atoms, 6 k-points) on 16 vCPUs (AMD EPYC), summing to 44 min.", "PBEsol+U single point (62 atoms, 18 k-points, spin-polarised): 13 s on 16 vCPUs (AMD EPYC).", "PBEsol+U relaxation, 2 runs (62 atoms, spin-polarised): 30 s (18 k-points, 10 steps) and 42 s (75 k-points, 2 steps) on 16 vCPUs (AMD EPYC).", "PBEsol+U single point with band energies, 2 runs (62 atoms, 75 k-points, spin-polarised): 52 s (bands at 59 k-points) and 53 s (bands at 58 k-points) on 16 vCPUs (AMD EPYC).", "PBEsol+U DFPT permittivity and Born charges with their ground state (62 atoms, 18 k-points, further k-points of its own for the field's response, spin-polarised): 2.4 min on 16 vCPUs (AMD EPYC).", "phono3py, harmonic phonons, after a fit of force constants to given forces (62 atoms, 75 q-points): 23 min on 32 vCPUs (Intel Xeon).", "phono3py, phonon Boltzmann transport by relaxation times with three-phonon scattering, after a fit of force constants to given forces (62 atoms, 75 q-points): 25 min on 32 vCPUs (AMD EPYC).", "Together these used 39 vCPU-hours."]}}